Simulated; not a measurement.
{"formula": "Mo2N", "space_group": "Pbcn", "property": "surface energy and work function", "of": {"face": "(0 1 0)", "termination": "N, with 2 Mo at 0.11 Å beneath it as cut"}, "method": {"name": "r²SCAN on a slab", "program": "dft", "known_error": "In our r²SCAN tests, work functions were 0.2 eV too low on average and up to 0.7 (37 faces of 16 crystals), and five elements' mean surface energies within 21% of measurement; compounds' are untested."}, "notes": ["The surface stress is rough: in our test on one face of a metal, it went from 0.8 to 1.9 N/m with the mesh and the thickness.", "The cut breaks 49.0 Mo–Mo (2.98 to 3.11 Å) and 16.3 Mo–N (2.11 Å) bonds per nm², for the two new faces together.", "The slab is bare and stoichiometric. A learned potential (PET-OMat) chose its cut and starting positions, from which r²SCAN relaxed it. A reconstruction may have been missed, and no other thickness was tried."], "caution": "The crystal's structure or ground state is in some doubt; see the notes after the results.", "values": {"surface_energy_J_per_m2": 2.59, "work_function_eV": 4.24, "tensile_surface_stress_averaged_over_directions_N_per_m": 0.8, "outer_atoms_move_out_from_slab_middle_A": {"N": -0.02}}, "measured": ["Measured on Mo2N (phase not stated): work function 5.33 eV."], "structure": {"cell": {"a": 4.871, "b": 5.965, "c": 5.027}, "sites": [["Mo", "8d", 0.2459, 0.1358, 0.0951], ["N", "4c", 0, 0.3819, 0.25]], "relaxed_in": "r²SCAN", "starting_structure": "a calculated one from the Alexandria database", "slab": {"atoms": 24, "thickness_A": 11.9, "surface_cell": {"a": 4.87, "b": 5.03, "gamma": 90.0}}}, "ground_state": {"method": "r²SCAN", "program": "dft", "energy_above_hull_meV_per_atom": 45, "magnetic_order": "none"}, "notes_on_the_results": {"notes": ["The remaining notes are on the crystal's structure and ground state.", "Another structure of this formula, one built by analogy with a form of Tc₂N, in space group P6_3/mmc, lies 26 meV per atom below the crystal."]}, "run_times": {"this_property": ["The learned potential PET-OMat, first guess at the structure, which DFT may not use (12 atoms): 12 s on 4 vCPUs (AMD EPYC).", "The learned potential PET-OMat, screening and relaxations of candidate slabs, 4 runs (at most 112 atoms): from 44 s (1 face) to 4.4 min (14 faces) on 16 vCPUs (AMD EPYC), summing to 7.0 min.", "r²SCAN relaxation in a fixed cell, 4 runs (cell with vacuum): from 27 s (24 atoms, 64 k-points, 6 steps) to 59 s (36 atoms, 56 k-points, 6 steps) on 16 vCPUs (AMD EPYC), summing to 3.2 min.", "r²SCAN single point, 7 runs: from 13 s (12 atoms, 1,540 k-points) to 62 s (36 atoms, 110 k-points, cell with vacuum) on 16 vCPUs, summing to 4.5 min.", "Together these used 3.9 vCPU-hours.", "These runs were for 4 cuts of its faces together."]}}